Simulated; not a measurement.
{"formula": "C8H8O4Zn", "space_group": "P-1", "property": "spin–orbit splittings at the band edges", "method": {"name": "r²SCAN with spin–orbit coupling", "program": "dft", "known_error": "In our tests on 11 semiconductors with no atom heavier than tellurium, r²SCAN's split-off energies were typically 5% under the measured ones (in Carrier and Wei, arXiv:cond-mat/0403409), while its gaps are usually too narrow, and its spin splittings have had only one test against measurement (Sakano et al., arXiv:1205.3005)."}, "notes": ["The bands, and so the gap, were made self-consistent with spin–orbit coupling, with no atom moved.", "The crystal has an inversion, which with time reversal keeps every level twofold, so no band's spins are split.", "Coordinates of k are in the reciprocal axes of the conventional cell.", "The remaining notes are on the crystal's structure and ground state.", "The gap in r²SCAN+rVV10 is typically 20 to 30% too narrow, by our tests."], "structure": {"cell": {"a": 4.835, "b": 6.562, "c": 12.778, "alpha": 98.78, "beta": 101, "gamma": 94}, "sites": [["Zn", "2i", 0.2371, 0.3123, 0.4198], ["H", "2i", 0.0391, 0.103, 0.6959], ["H", "2i", 0.0447, 0.8905, 0.8324], ["H", "2i", 0.1097, 0.1598, 0.9972], ["H", "2i", 0.1678, 0.5103, 0.7668], ["H", "2i", 0.1996, 0.5136, 0.9742], ["H", "2i", 0.4127, 0.9384, 0.8785], ["H", "2i", 0.3402, 0.7543, 0.2013], ["H", "2i", 0.5084, 0.5789, 0.8474], ["C", "2i", 0.184, 0.1924, 0.9257], ["C", "2i", 0.2234, 0.0101, 0.8455], ["C", "2i", 0.2341, 0.3887, 0.9132], ["C", "2i", 0.2489, 0.0736, 0.7364], ["C", "2i", 0.3395, 0.4512, 0.8192], ["C", "2i", 0.3469, 0.8969, 0.6665], ["C", "2i", 0.4516, 0.27, 0.7541], ["C", "2i", 0.4895, 0.3348, 0.6489], ["O", "2i", 0.1786, 0.7427, 0.6155], ["O", "2i", 0.2954, 0.2711, 0.567], ["O", "2i", 0.2929, 0.5448, 0.3482], ["O", "2i", 0.3914, 0.0918, 0.3346]], "relaxed_in": "r²SCAN+rVV10", "starting_structure": "a measured one from the Crystallography Open Database"}, "values": {"r²SCAN_gap_without_the_coupling_eV": 4.72, "r²SCAN_gap_with_the_coupling_eV": 4.72, "valence_top_at": "zone-boundary point k = (0, 0.5, −0.5)", "conduction_bottom_at": "zone-boundary point k = (0, 0.5, −0.5)", "valence_spin_splitting_meV": 0, "valence_spin_splitting_coefficient_α_eV_Å": 0, "conduction_spin_splitting_meV": 0, "conduction_spin_splitting_coefficient_α_eV_Å": 0}, "ground_state": {"method": "r²SCAN+rVV10", "program": "dft", "energy_above_hull_meV_per_atom": 151, "magnetic_order": "none"}, "notes_on_the_results": {"notes": ["Without the coupling, neither edge is a threefold level that lies clear of the other bands, so no split-off energy is given.", "The remaining notes are on the crystal's structure and ground state.", "Its volume ends 7% smaller than in the measured structure from which it began. The calculation leaves out thermal and zero-point expansion."]}, "run_times": {"this_property": ["r²SCAN single point, 2 runs (42 atoms): 10 s (30 k-points) and 18 s (120 k-points) on 16 vCPUs (AMD EPYC).", "r²SCAN single point with band energies, 2 runs (42 atoms, 30 k-points): 13 s (bands at 7 k-points) and 32 s (bands at 132 k-points) on 16 vCPUs (AMD EPYC).", "r²SCAN+SOC single point with band energies (42 atoms, 30 k-points, with a search for the band edges over many further k-points): 30 s on 16 vCPUs (AMD EPYC).", "Together these used 27 vCPU-minutes."]}}